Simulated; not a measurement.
{"formula": "ZnVO3", "space_group": "C2/c", "property": "electric field gradients and quadrupole couplings", "method": {"name": "r²SCAN+U (U = 1 eV on V)", "program": "dft", "known_error": "In our tests on 74 crystals, none a known magnet or with a U, 83 quadrupole couplings lay typically 10% from the measured ones, but small ones can be far off, and in four salts with nearly degenerate d orbitals Fe's Mössbauer splittings were mostly 1.6 to 3 times too large."}, "notes": ["The gradients are for atoms at rest. Vzz is the tensor's principal value of largest size. A coupling is the size of eQVzz/h, for the isotope's tabulated quadrupole moment Q (Stone, IAEA, INDC(NDS)-0833, 2021). A site's number counts its element's sites in the structure's order.", "The gradients are those of the magnetic state, whose order, uneven filling of the orbitals or slight distortion can give a site a gradient or an asymmetry that the structure's symmetry forbids. Where it makes a site's atoms differ, the largest is given. An NQR line leaves out the hyperfine field of that order, which would split it.", "The remaining notes are on the crystal's structure and ground state.", "r²SCAN+U can choose the wrong magnetic order, or give one to a crystal that really has none.", "A U can give moments to a compound with one d electron that really has none, as it does the metal SrVO₃, and VO₂, whose ions really pair."], "caution": "Some of these results are doubtful; see the notes after them.", "structure": {"cell": {"a": 9.788, "b": 8.61, "c": 5.163, "beta": 97.43}, "sites": [["Zn", "8f", 0.1984, 0.0951, 0.3074], ["V", "4e", 0, 0.4028, 0.25], ["V", "4e", 0, 0.7772, 0.25], ["O", "8f", 0.1011, 0.256, 0.1014], ["O", "8f", 0.1015, 0.4165, 0.6102], ["O", "8f", 0.1309, 0.1016, 0.647]], "relaxed_in": "r²SCAN+U (U = 1 eV on V)", "starting_structure": "a calculated one from the Alexandria database"}, "values": {"sites": {"Zn": {"Vzz_1e21_V_per_m2": -3.24, "asymmetry": 0.19, "isotope": "67Zn", "quadrupole_coupling_size_MHz": 9.56, "highest_NQR_line_MHz": 2.85}, "V1": {"Vzz_1e21_V_per_m2": -7.26, "asymmetry": 0.97, "Vzz_axis": "at 44° to its shortest bond (to O)", "isotope": "51V", "quadrupole_coupling_size_MHz": 9.13, "highest_NQR_line_MHz": 1.76}, "V2": {"Vzz_1e21_V_per_m2": 5.92, "asymmetry": 0.04, "Vzz_axis": "at 37° to its shortest bond (to O)", "isotope": "51V", "quadrupole_coupling_size_MHz": 7.44, "highest_NQR_line_MHz": 1.59}, "O1": {"Vzz_1e21_V_per_m2": -3.31, "asymmetry": 0.69, "isotope": "17O", "quadrupole_coupling_size_MHz": 2.05, "highest_NQR_line_MHz": 0.57}, "O2": {"Vzz_1e21_V_per_m2": 2.07, "asymmetry": 0.27, "isotope": "17O", "quadrupole_coupling_size_MHz": 1.28, "highest_NQR_line_MHz": 0.379}, "O3": {"Vzz_1e21_V_per_m2": -5.19, "asymmetry": 0.35, "isotope": "17O", "quadrupole_coupling_size_MHz": 3.21, "highest_NQR_line_MHz": 0.942}}}, "ground_state": {"method": "r²SCAN+U", "program": "dft", "energy_above_hull_meV_per_atom": 29, "magnetic_order": "ferromagnetic", "kind_of_order_is_decided_in_this_method": false}, "notes_on_the_results": {"notes": ["By Löwdin's projections, V1's d orbitals hold 3.14 electrons, and dxy + dx²−y² − (dxz + dyz)/2 − dz² is −0.35, with z along the axis of Vzz; V2's d orbitals hold 3.17 electrons, and dxy + dx²−y² − (dxz + dyz)/2 − dz² is +0.52, with z along the axis of Vzz. These counts move charge from anions to cations, so they compare only between sites with like neighbours, and to about 0.03 electron. A positive imbalance makes Vzz more positive, but uneven p orbitals, which aren't counted, often outweigh it.", "Where the asymmetry is near 1, Vzz's sign and axis say little.", "The remaining notes are on the crystal's structure and ground state.", "Another structure of this formula, one built by analogy with a form of MgVO₃, in space group Cmcm, lies 24 meV per atom below the crystal.", "The magnetic order is undecided, since the lowest states are too close to rank with confidence.", "The gap depends on the order: in r²SCAN+U and on the same k-points, another state, with opposed spins and no net moment, has a gap that is 0.09 eV wider.", "The electrons with a U may settle in several states, and this is the lowest that a search found in this cell."]}, "run_times": {"this_property": ["r²SCAN+U single point with electric field gradients (20 atoms, 180 k-points, spin-polarised): 29 s on 16 vCPUs (AMD EPYC).", "r²SCAN+U single point (20 atoms, 180 k-points, spin-polarised): 33 s on 16 vCPUs (AMD EPYC).", "Together these used 17 vCPU-minutes."]}}